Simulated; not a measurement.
{"formula": "GaTe", "space_group": "R-3m", "property": "dielectric response", "method": {"name": "r²SCAN perturbation theory for the field, and r²SCAN+rVV10 finite displacements for the vibrations, at 0 K", "program": "dft", "known_error": "In our tests against measurements, in r²SCAN, electronic permittivities of main-group and closed-shell compounds were typically 4% too high (65 crystals), and static ones under 20 were 4% off (85, mostly measured at room temperature)."}, "notes": ["In our tests on crystals that have gaps under 1.5 eV and no Pb or Bi, the electronic permittivity was up to 40% off.", "The indices and the reflectance, at normal incidence, hold well below the gap and above the vibrations, and the polarisability is by Clausius and Mossotti's relation. A single permittivity is a mean over directions, and the single index and the reflectance follow from the mean electronic permittivity. The principal indices are listed lowest first, and the birefringence is their spread.", "Tensors have x along a and y in the plane of a and b, and a Born tensor is that of the atom at its site's listed position, with a row for each direction of the field.", "The listed frequencies are harmonic, at Γ and transverse, with each degenerate set given once. Stability away from Γ wasn't calculated.", "The values leave out spin–orbit coupling."], "caution": "Some of these results are doubtful; see the notes after them.", "structure": {"cell": {"a": 4.083, "c": 25.264}, "sites": [["Ga", "6c", 0, 0, 0.0478], ["Te", "6c", 0, 0, 0.2361]], "relaxed_in": "r²SCAN+rVV10", "starting_structure": "a guess, made by putting other elements into another crystal's structure, and relaxing or resizing it with learned potentials"}, "values": {"static_permittivity": 10.5, "electronic_permittivity": 8.65, "ionic_permittivity": 1.83, "refractive_index": 2.94, "principal_refractive_indices": [2.697, 3.056, 3.056], "birefringence": 0.359, "reflectance_below_the_gap": 0.243, "electronic_polarisability_Å3_per_formula_unit": 10.4, "static_permittivity_tensor": [[11.9, 0, 0], [0, 11.9, 0], [0, 0, 7.54]], "electronic_permittivity_tensor": [[9.34, 0, 0], [0, 9.34, 0], [0, 0, 7.27]], "born_charges_e": [{"site": "Ga", "mean": 1.7, "tensor": [[2.17, 0, 0], [0, 2.17, 0], [0, 0, 0.75]]}, {"site": "Te", "mean": -1.7, "tensor": [[-2.17, 0, 0], [0, -2.17, 0], [0, 0, -0.75]]}], "infrared_active_frequencies_cm-1": [180, 196], "permittivity_that_each_adds": [1.74, 0.09], "other_optical_frequencies_cm-1": [48, 102, 174, 290], "highest_polar_longitudinal_frequency_cm-1": 204}, "measured": ["Measured on GaTe (C2/m): electronic permittivity 6.2.", "Measured on GaTe (C2/m): highest zone-centre phonon 284 cm⁻¹ (Raman scattering).", "Measured on GaTe (monoclinic layered, C2/m): highest zone-centre phonon 283 cm⁻¹ (single crystal, 300 K, micro-Raman).", "Measured on GaTe (monoclinic, C2/m): static permittivity 9.66 (in the basal plane)."], "ground_state": {"method": "r²SCAN+rVV10", "program": "dft", "energy_above_hull_meV_per_atom": 6, "magnetic_order": "none"}, "notes_on_the_results": {"notes": ["The least direct gap is only 0.91 eV in r²SCAN+rVV10, whose gaps are usually too narrow, so the electronic permittivity and the figures that grow with it may be too large. In our tests r²SCAN's ε∞ was 7% above measurement in GaAs, but 29% in Cu₂O, whose band edge has d states.", "Of the 1.83 that the ions add to the mean permittivity, 1.74 comes from the vibration at 180 cm⁻¹ (kinetic energy 65% Ga and 35% Te). The polar vibrations' mean frequency, weighted by what each adds and taken over inverse squares, is 181 cm⁻¹.", "The lowest optical vibration's kinetic energy is 65% Te and 35% Ga, and the highest one's 94% Ga.", "The structure's symmetry forbids piezoelectricity.", "The remaining notes are on the crystal's structure and ground state.", "The crystal lies 6 meV per atom above another structure of this formula, a measured one (COD 2107252) in space group C2/m.", "In r²SCAN+rVV10, a gap as narrow as this crystal's is often half the real one, or less."]}, "run_times": {"this_property": ["r²SCAN+rVV10 finite-difference Γ-point phonons with their ground state (4 atoms, 242 k-points): 17 s on 16 vCPUs (Intel Xeon).", "r²SCAN DFPT permittivity and Born charges with their ground state (4 atoms, 242 k-points, 512-point k-mesh for the density and further k-points of its own for the field's response): 1.9 min on 4 vCPUs (Intel Xeon).", "Together these used 12 vCPU-minutes."]}}